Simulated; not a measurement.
{"formula": "VCoB", "space_group": "Pmma", "property": "plasma frequency and Fermi velocity", "method": {"name": "r²SCAN", "program": "The DFT code and BoltzTraP2 26.3.1", "known_error": "In our tests on 28 metals, its plasma frequencies missed the measured ones by 13% in the median and were mostly too high, most of all in the magnets Fe and FeSn, at 1.7 and 2.6 times the measured."}, "notes": ["BoltzTraP2 interpolated the bands from 1405 irreducible k-points. The sums over the Fermi surface are at 300 K, without spin–orbit coupling. The plasma frequency is Drude's, unscreened. All electrons are taken to have one mean free path λ, which isn't calculated. Correlations that make electrons heavier are left out.", "These are the figures of the magnetic order that is given, and can change much with that order.", "The remaining notes are on the crystal's structure and ground state.", "r²SCAN puts the magnetic metals Cr, Fe and Co too low in energy beside many of their compounds, so one that has been made can seem unstable, most of all where that element is among its competing phases.", "r²SCAN can give a metal moments that are too large, or that the real one lacks, and can choose the wrong order."], "structure": {"cell": {"a": 9.975, "b": 2.94, "c": 5.797}, "sites": [["V", "2e", 0.25, 0, 0.1438], ["V", "4i", 0.0455, 0, 0.7697], ["Co", "2f", 0.25, 0.5, 0.8024], ["Co", "4j", 0.1225, 0.5, 0.426], ["B", "2e", 0.25, 0, 0.5494], ["B", "4j", 0.0854, 0.5, 0.0515]], "relaxed_in": "r²SCAN", "starting_structure": "a calculated one from the Alexandria database"}, "values": {"plasma_frequency_eV": 2.35, "rms_fermi_velocity_1e5_m_per_s": 2.18, "resistivity_times_mean_free_path_1e-16_ohm_m2": 21.8, "lowest_plasma_frequency_eV": 1.53, "highest_plasma_frequency_eV": 3.21, "resistivity_times_mean_free_path_along_best_axis_1e-16_ohm_m2": 12.7, "resistivity_times_mean_free_path_along_worst_axis_1e-16_ohm_m2": 43.8, "spin_polarisation_of_current_percent": 11}, "ground_state": {"method": "r²SCAN", "program": "dft", "energy_above_hull_meV_per_atom": 57, "magnetic_order": "ferromagnetic"}, "notes_on_the_results": {"notes": ["The plasma frequency is 3.21 eV along b, 1.96 along c and 1.53 along a, with a root mean square of 2.35.", "The resistivity times λ is 12.7 × 10⁻¹⁶ Ω m² along b, 27.4 along c and 43.8 along a, with a harmonic mean of 21.8.", "The mean plasma frequency is 1.75 eV for the majority spin and 1.56 eV for the minority spin, which add in squares. In these sums the two spins have 0.32 and 0.10 states per eV and atom, with root-mean-square velocities of 1.85 and 3.00 × 10⁵ m/s. With one relaxation time, the current's spin polarisation is 11%, in favour of the majority spin."]}, "run_times": {"this_property": ["r²SCAN single point with band energies, 11 runs (18 atoms, 576 k-points, spin-polarised): from 30 s (bands at 274 k-points) to 3.4 min (bands at 351 k-points) on 16 vCPUs, summing to 12 min.", "BoltzTraP2, band interpolation and Boltzmann transport, 4 runs (18 atoms): from 8 s (20 bands, 92 irreducible k-points) to 20 s (20 bands, 1,405 irreducible k-points) on 4 vCPUs (AMD EPYC), summing to 44 s.", "Together these used 3.3 vCPU-hours."]}}